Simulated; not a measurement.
{"material": "Pt₇Cu on β-Ga₂O₃(100)", "family": "contacts to zinc oxide and gallium oxide", "design": {"semiconductor": "beta-Ga2O3", "face": "(100)", "contact": "Pt7Cu"}, "name": "Pt₇Cu on β-Ga₂O₃(100)", "semiconductor": "beta-Ga2O3", "semiconductor_face": "(100)", "contact": "Pt7Cu", "contact_structure": "relaxed from COD 9017665", "contact_space_group": "Fm-3m", "spin": "none, so any magnetic order is left out", "terminating_element": null, "segregated_element": null, "method": "Periodic cells of alternating semiconductor and contact, each with two interfaces and its own orientation of the contact, which takes the strain. The learned potential PET-MAD chose each cell's endings and arrangement. The DFT code then relaxed all but the semiconductor's middle in r²SCAN (PAW, 480 eV). A barrier joins r²SCAN's Fermi level to the bulk's HSE06 band edges through the electrostatic potential in that middle. It and the interface energy are means of the cell's two interfaces. The interface energy is against the bulk semiconductor and the strained contact, whose strain energy is the learned potential's, at the chemical potentials given, which are in the middle of any range that is left free, and against the pure element for any added atoms. That with no reservoir has each cell at the potentials that favour it least, of those that the two crystals allow. A relaxation has settled once its forces are under 0.12 eV/Å and the next step promises under 0.03 eV, or once they are under 0.35 eV/Å and two steps have gained under 0.03 eV.", "check_against_measurements": {"summary": "This method failed its comparison with measurements on such contacts. Against published electron barriers of 28 contacts on ZnO and β-Ga₂O₃, it was 0.57 eV off (root mean square), and 0.28 eV too low on average. The difference between two contacts was 0.75 eV off, which is worse than the 0.25 eV of predicting none, as it makes barriers vary with the metal far more than measured ones do. Compounds and interface energies are unchecked. That comparison came before the search was made to favour stoichiometric faces, and a rerun of most of its cases was still worse than predicting none. The calculated gaps of ZnO and β-Ga₂O₃ are only 2.50 and 4.19 eV, against a measured 3.35 (as quoted in Allen's thesis, University of Canterbury, 2008) and 4.88 (as quoted by Mock et al., Physical Review B 96, 245205, 2017), so hole barriers are probably too low. So these values are this method's, and aren't known to be a real contact's.", "properties": {}}, "notes": ["with one cell, the barrier is that of the arrangement found, and another search could give a different one", "every interface is clean and at 0 K; the search lets the outer 3 to 4 Å of each crystal mix, which for a reactive metal can take up most or all of the contact, as that may be only 11 Å thick", "the search is short and can miss the lowest arrangement, and the barriers have no image lowering or band bending", "the k-mesh is shifted to leave out the zone's centre, so states at a band's very edge aren't sampled; a negative barrier means that the Fermi level lies in the band, and its size is rough", "in choosing the cells, any more or less O than a stoichiometric face has was priced at whichever end of the semiconductor's range of chemical potentials favours it least"], "caution": "Some of these results are doubtful; see the notes after them.", "electron_barrier_eV": 1.25, "hole_barrier_eV": 2.93, "hse06_band_gap_eV": 4.19, "interface_energy_J_per_m2": 2.02, "interface_energy_with_no_reservoir_J_per_m2": 2.08, "values_are": "means over the cells", "cells_without_a_result": 0, "barrier_standard_error_eV": 0.27, "barrier_standard_error_is": "from the 0.27 eV by which such a contact's cells usually scatter", "chemical_potentials_against_the_elements_eV": {"Ga": -2.61, "O": -1.74, "Pt": -0.05, "Cu": -0.36}, "cells": [{"contact_face": "(111)", "contact_strains_percent": [5.2, -4.7], "area_angstrom2": 52.9, "formula": "Cu6Ga48O72Pt50", "electron_barrier_eV": 1.25, "hole_barrier_eV": 2.93, "interface_energy_J_per_m2": 2.02, "k_mesh": [6, 4, 1], "largest_force_eV_per_angstrom": 0.028, "relaxation_settled": true, "thickest_mixed_layer_angstrom": 0.0, "contact_atoms": 56, "contact_atoms_over_3.6_angstrom_from_the_semiconductors": 40, "structure_from_the_learned_potential": {"lattice_angstrom": [[0.0, 5.808, 0.0], [-9.115, 0.0, 0.0], [4.344, -1.48, 40.437]], "species": ["Pt", "Pt", "Pt", "Cu", "Pt", "Pt", "Pt", "Cu", "Pt", "Pt", "Pt", "Pt", "Pt", "Pt", "Pt", "Pt", "O", "O", "Ga", "O", "O", "Ga", "O", "O", "Ga", "Ga", "Ga", "Ga", "O", "O", "O", "O", "O", "O", "Ga", "Ga", "Ga", "Ga", "Ga", "Ga", "O", "O", "O", "O", "O", "O", "O", "O", "O", "O", "O", "O", "Ga", "Ga", "Ga", "Ga", "Ga", "Ga", "O", "O", "O", "O", "O", "O", "Ga", "Ga", "Ga", "Ga", "Ga", "Ga", "O", "O", "O", "O", "O", "O", "O", "O", "O", "O", "O", "O", "Ga", "Ga", "Ga", "Ga", "Ga", "Ga", "O", "O", "O", "O", "O", "O", "Ga", "Ga", "Ga", "Ga", "Ga", "Ga", "O", "O", "O", "O", "O", "O", "O", "O", "O", "O", "O", "O", "Ga", "Ga", "Ga", "Ga", "Ga", "Ga", "O", "O", "O", "O", "O", "O", "Ga", "Ga", "Ga", "Ga", "O", "Ga", "O", "O", "O", "Ga", "O", "O", "Pt", "Pt", "Pt", "Pt", "Pt", "Pt", "Pt", "Pt", "Cu", "Pt", "Pt", "Pt", "Cu", "Pt", "Pt", "Pt", "Pt", "Pt", "Pt", "Pt", "Pt", "Pt", "Pt", "Pt", "Cu", "Cu", "Pt", "Pt", "Pt", "Pt", "Pt", "Pt", "Pt", "Pt", "Pt", "Pt", "Pt", "Pt", "Pt", "Pt"], "cartesian_positions_angstrom": [[-6.854, 2.929, -15.822], [-6.851, 0.032, -15.816], [-4.562, 1.475, -15.77], [-4.561, 4.382, -15.769], [-9.126, 4.376, -15.736], [-2.272, 2.919, -15.689], [-2.248, 0.034, -15.652], [-0.027, 1.49, -15.736], [-3.961, -0.024, -13.542], [-6.223, 4.363, -13.583], [-8.447, 0.094, -13.576], [-6.169, 1.517, -13.544], [-3.903, 3.006, -13.52], [-8.509, 2.882, -13.526], [-1.674, 1.432, -13.372], [-1.605, 4.453, -13.351], [-1.529, 1.643, -11.09], [-1.53, 4.228, -11.07], [-9.058, 2.931, -10.859], [-7.557, 1.637, -10.928], [-4.583, 1.655, -10.899], [-3.093, 2.932, -10.819], [-4.583, 4.221, -10.887], [-7.558, 4.207, -10.876], [-6.074, 2.931, -10.718], [-1.52, 0.038, -10.086], [-7.586, 0.028, -10.007], [-4.561, 0.037, -9.997], [-0.03, 0.053, -9.028], [-3.004, 0.053, -9.018], [-6.076, 0.058, -8.964], [-0.02, 2.902, -8.925], [-3.019, 2.91, -8.901], [-6.075, 2.904, -8.819], [-1.513, 2.935, -7.844], [-7.624, 2.93, -7.841], [-4.534, 2.93, -7.826], [-0.008, 5.756, -7.045], [-3.028, 5.753, -7.042], [-6.078, 5.738, -7.033], [-7.616, 4.546, -6.985], [-4.539, 4.548, -6.978], [-1.515, 4.541, -6.974], [-1.516, 1.345, -6.885], [-7.617, 1.34, -6.883], [-4.537, 1.337, -6.878], [-3.033, 0.156, -5.051], [-0.002, 0.156, -5.051], [-6.078, 0.153, -5.06], [-3.038, 2.77, -4.931], [0.0, 2.77, -4.931], [-6.076, 2.77, -4.931], [-1.519, 1.561, -4.864], [-7.596, 1.561, -4.864], [-4.557, 1.561, -4.864], [-3.038, 4.38, -4.054], [0.0, 4.38, -4.054], [-6.076, 4.38, -4.054], [-1.519, 4.423, -3.02], [-7.596, 4.423, -3.02], [-4.557, 4.423, -3.02], [-1.519, 1.426, -2.931], [-7.596, 1.426, -2.931], [-4.557, 1.426, -2.931], [0.0, 1.469, -1.897], [-6.076, 1.469, -1.897], [-3.038, 1.469, -1.897], [-1.519, 4.288, -1.087], [-7.596, 4.288, -1.087], [-4.557, 4.288, -1.087], [0.0, 3.079, -1.02], [-6.076, 3.079, -1.02], [-3.038, 3.079, -1.02], [0.0, 5.69, -0.913], [-6.076, 5.69, -0.913], [-3.038, 5.69, -0.913], [-1.519, 4.504, 0.913], [-7.596, 4.504, 0.913], [-4.557, 4.504, 0.913], [-1.519, 1.308, 1.02], [-7.596, 1.308, 1.02], [-4.557, 1.308, 1.02], [0.0, 0.099, 1.087], [-6.076, 0.099, 1.087], [-3.038, 0.099, 1.087], [-1.519, 2.918, 1.897], [-7.596, 2.918, 1.897], [-4.557, 2.918, 1.897], [0.0, 2.961, 2.931], [-6.076, 2.961, 2.931], [-3.038, 2.961, 2.931], [0.0, 5.772, 3.02], [-6.076, 5.772, 3.02], [-3.038, 5.772, 3.02], [-7.596, 0.006, 4.054], [-4.557, 0.006, 4.054], [-1.519, 0.006, 4.054], [0.0, 2.826, 4.864], [-6.076, 2.826, 4.864], [-3.038, 2.826, 4.864], [-7.596, 1.616, 4.931], [-4.557, 1.616, 4.931], [-1.519, 1.616, 4.931], [-7.593, 4.231, 5.053], [-4.562, 4.231, 5.052], [-1.517, 4.233, 5.061], [-3.057, 3.049, 6.878], [-9.092, 3.046, 6.884], [-6.08, 3.041, 6.885], [-3.057, 5.645, 6.98], [-6.08, 5.653, 6.977], [-9.095, 5.648, 6.987], [-1.519, 4.457, 7.034], [-4.569, 4.44, 7.042], [-7.589, 4.439, 7.046], [-3.06, 1.456, 7.825], [-9.084, 1.457, 7.842], [-6.082, 1.452, 7.845], [-1.52, 1.476, 8.818], [-4.574, 1.485, 8.898], [-7.574, 1.477, 8.927], [-1.519, 4.324, 8.964], [-4.59, 4.332, 9.018], [-7.564, 4.33, 9.03], [-3.033, 4.354, 9.998], [-0.008, 4.345, 10.009], [-6.073, 4.358, 10.089], [-1.523, 1.454, 10.717], [-3.012, 0.176, 10.874], [-4.504, 1.453, 10.815], [-0.038, 0.158, 10.902], [-0.04, 2.728, 10.906], [-3.015, 2.74, 10.916], [-7.654, 1.453, 10.861], [-6.063, 0.166, 11.066], [-6.063, 2.749, 11.091], [-5.984, 2.967, 13.355], [-5.916, 5.751, 13.378], [-8.195, 1.394, 13.532], [-3.686, 1.519, 13.524], [-1.419, 0.034, 13.548], [-8.258, 4.419, 13.581], [-3.626, 4.302, 13.547], [-1.364, 2.877, 13.591], [-7.57, 5.819, 15.74], [-5.347, 4.364, 15.656], [-7.584, 2.896, 15.74], [-5.321, 1.444, 15.693], [-3.033, 2.902, 15.772], [-3.034, 5.802, 15.774], [-0.744, 4.359, 15.821], [-0.741, 1.447, 15.828], [-0.052, 2.896, 18.015], [-4.623, 5.797, 17.966], [-2.344, 4.348, 18.003], [-0.056, 5.805, 18.011], [-2.358, 1.443, 18.005], [-6.885, 1.446, 17.949], [-4.627, 2.907, 17.93], [-6.89, 4.357, 17.95], [-1.627, 5.801, 20.22], [-6.183, 2.896, 20.219], [-8.444, 4.343, 20.229], [-1.628, 2.896, 20.221], [-8.443, 1.451, 20.222], [-3.926, 1.45, 20.22], [-6.184, 5.8, 20.221], [-3.925, 4.343, 20.214], [-7.746, 5.795, 22.475], [-3.202, 2.894, 22.427], [-0.897, 1.442, 22.436], [-7.742, 2.904, 22.508], [-0.911, 4.345, 22.438], [-5.48, 4.354, 22.492], [-3.197, 5.804, 22.431], [-5.483, 1.443, 22.492]]}, "structure_relaxed_in_r2scan": {"lattice_angstrom": [[0.0, 5.808, 0.0], [-9.115, 0.0, 0.0], [4.361, -1.499, 40.37]], "species": ["Pt", "Pt", "Pt", "Cu", "Pt", "Pt", "Pt", "Cu", "Pt", "Pt", "Pt", "Pt", "Pt", "Pt", "Pt", "Pt", "O", "O", "Ga", "O", "O", "Ga", "O", "O", "Ga", "Ga", "Ga", "Ga", "O", "O", "O", "O", "O", "O", "Ga", "Ga", "Ga", "Ga", "Ga", "Ga", "O", "O", "O", "O", "O", "O", "O", "O", "O", "O", "O", "O", "Ga", "Ga", "Ga", "Ga", "Ga", "Ga", "O", "O", "O", "O", "O", "O", "Ga", "Ga", "Ga", "Ga", "Ga", "Ga", "O", "O", "O", "O", "O", "O", "O", "O", "O", "O", "O", "O", "Ga", "Ga", "Ga", "Ga", "Ga", "Ga", "O", "O", "O", "O", "O", "O", "Ga", "Ga", "Ga", "Ga", "Ga", "Ga", "O", "O", "O", "O", "O", "O", "O", "O", "O", "O", "O", "O", "Ga", "Ga", "Ga", "Ga", "Ga", "Ga", "O", "O", "O", "O", "O", "O", "Ga", "Ga", "Ga", "Ga", "O", "Ga", "O", "O", "O", "Ga", "O", "O", "Pt", "Pt", "Pt", "Pt", "Pt", "Pt", "Pt", "Pt", "Cu", "Pt", "Pt", "Pt", "Cu", "Pt", "Pt", "Pt", "Pt", "Pt", "Pt", "Pt", "Pt", "Pt", "Pt", "Pt", "Cu", "Cu", "Pt", "Pt", "Pt", "Pt", "Pt", "Pt", "Pt", "Pt", "Pt", "Pt", "Pt", "Pt", "Pt", "Pt"], "cartesian_positions_angstrom": [[-6.884, 2.96, -15.829], [-6.864, 0.064, -15.812], [-4.585, 1.526, -15.767], [-4.62, 4.404, -15.807], [-9.15, 4.407, -15.716], [-2.296, 2.958, -15.719], [-2.301, 0.049, -15.722], [-0.056, 1.512, -15.782], [-3.998, -0.036, -13.625], [-6.268, 4.354, -13.606], [-8.457, 0.173, -13.615], [-6.184, 1.579, -13.541], [-3.899, 3.09, -13.564], [-8.554, 2.844, -13.538], [-1.718, 1.434, -13.476], [-1.57, 4.472, -13.379], [-1.541, 1.663, -11.034], [-1.539, 4.247, -11.064], [-9.058, 2.921, -10.885], [-7.55, 1.641, -10.866], [-4.576, 1.655, -10.875], [-3.084, 2.928, -10.816], [-4.58, 4.205, -10.865], [-7.552, 4.198, -10.86], [-6.07, 2.921, -10.696], [-1.523, 0.049, -10.076], [-7.585, 0.016, -9.993], [-4.56, 0.03, -9.997], [-0.029, 0.045, -9.008], [-3.011, 0.048, -8.998], [-6.07, 0.046, -8.946], [-0.018, 2.912, -8.918], [-3.021, 2.916, -8.881], [-6.068, 2.905, -8.794], [-1.508, 2.939, -7.85], [-7.627, 2.932, -7.845], [-4.528, 2.935, -7.815], [-0.007, 5.754, -7.046], [-3.026, 5.752, -7.042], [-6.076, 5.736, -7.031], [-7.614, 4.543, -6.965], [-4.538, 4.546, -6.945], [-1.514, 4.54, -6.954], [-1.515, 1.345, -6.874], [-7.616, 1.339, -6.872], [-4.536, 1.335, -6.862], [-3.031, 0.163, -5.033], [-0.002, 0.162, -5.034], [-6.079, 0.16, -5.042], [-3.038, 2.77, -4.931], [0.0, 2.77, -4.931], [-6.076, 2.77, -4.931], [-1.519, 1.561, -4.864], [-7.596, 1.561, -4.864], [-4.557, 1.561, -4.864], [-3.038, 4.38, -4.054], [0.0, 4.38, -4.054], [-6.076, 4.38, -4.054], [-1.519, 4.423, -3.02], [-7.596, 4.423, -3.02], [-4.557, 4.423, -3.02], [-1.519, 1.426, -2.931], [-7.596, 1.426, -2.931], [-4.557, 1.426, -2.931], [0.0, 1.469, -1.897], [-6.076, 1.469, -1.897], [-3.038, 1.469, -1.897], [-1.519, 4.288, -1.087], [-7.596, 4.288, -1.087], [-4.557, 4.288, -1.087], [0.0, 3.079, -1.02], [-6.076, 3.079, -1.02], [-3.038, 3.079, -1.02], [0.0, 5.69, -0.913], [-6.076, 5.69, -0.913], [-3.038, 5.69, -0.913], [-1.519, 4.504, 0.913], [-7.596, 4.504, 0.913], [-4.557, 4.504, 0.913], [-1.519, 1.308, 1.02], [-7.596, 1.308, 1.02], [-4.557, 1.308, 1.02], [0.0, 0.099, 1.087], [-6.076, 0.099, 1.087], [-3.038, 0.099, 1.087], [-1.519, 2.918, 1.897], [-7.596, 2.918, 1.897], [-4.557, 2.918, 1.897], [0.0, 2.961, 2.931], [-6.076, 2.961, 2.931], [-3.038, 2.961, 2.931], [0.0, 5.772, 3.02], [-6.076, 5.772, 3.02], [-3.038, 5.772, 3.02], [-7.596, 0.006, 4.054], [-4.557, 0.006, 4.054], [-1.519, 0.006, 4.054], [0.0, 2.826, 4.864], [-6.076, 2.826, 4.864], [-3.038, 2.826, 4.864], [-7.596, 1.616, 4.931], [-4.557, 1.616, 4.931], [-1.519, 1.616, 4.931], [-7.594, 4.224, 5.034], [-4.565, 4.224, 5.033], [-1.517, 4.227, 5.042], [-3.06, 3.046, 6.861], [-9.098, 3.04, 6.872], [-6.082, 3.037, 6.872], [-3.06, 5.641, 6.953], [-6.084, 5.648, 6.966], [-9.099, 5.643, 6.972], [-1.521, 4.451, 7.033], [-4.572, 4.436, 7.044], [-7.591, 4.433, 7.048], [-3.069, 1.447, 7.816], [-9.087, 1.448, 7.847], [-6.092, 1.446, 7.852], [-1.531, 1.47, 8.797], [-4.576, 1.482, 8.88], [-7.582, 1.478, 8.92], [-1.529, 4.315, 8.949], [-4.587, 4.326, 9.0], [-7.57, 4.322, 9.01], [-3.038, 4.338, 10.0], [-0.014, 4.326, 9.996], [-6.076, 4.362, 10.076], [-1.529, 1.434, 10.698], [-3.025, 0.166, 10.854], [-4.516, 1.44, 10.812], [-0.047, 0.155, 10.842], [-0.049, 2.71, 10.887], [-3.02, 2.715, 10.893], [-7.655, 1.435, 10.886], [-6.058, 0.181, 11.007], [-6.057, 2.763, 11.085], [-6.025, 2.98, 13.38], [-5.876, 5.752, 13.494], [-8.156, 1.348, 13.541], [-3.693, 1.597, 13.575], [-1.409, 0.088, 13.546], [-8.251, 4.492, 13.623], [-3.596, 4.281, 13.633], [-1.323, 2.864, 13.616], [-7.536, 5.826, 15.791], [-5.291, 4.357, 15.732], [-7.558, 2.91, 15.72], [-5.296, 1.463, 15.727], [-2.973, 2.908, 15.815], [-3.008, 5.837, 15.776], [-0.729, 4.376, 15.821], [-0.709, 1.465, 15.838], [-0.027, 2.92, 17.992], [-4.607, 5.815, 17.965], [-2.319, 4.369, 17.986], [-0.028, 5.817, 17.994], [-2.332, 1.45, 18.006], [-6.869, 1.468, 17.959], [-4.6, 2.911, 17.938], [-6.862, 4.362, 17.96], [-1.616, 5.811, 20.189], [-6.174, 2.915, 20.189], [-8.438, 4.358, 20.196], [-1.616, 2.912, 20.189], [-8.436, 1.471, 20.182], [-3.912, 1.471, 20.195], [-6.174, 5.814, 20.19], [-3.909, 4.358, 20.183], [-7.741, 5.815, 22.414], [-3.206, 2.919, 22.386], [-0.901, 1.449, 22.373], [-7.747, 2.91, 22.44], [-0.914, 4.368, 22.393], [-5.485, 4.362, 22.417], [-3.204, 5.816, 22.383], [-5.478, 1.467, 22.419]]}}], "notes_on_the_results": {"notes": ["the search could add or remove atoms at the chemical potentials given, as if from a reservoir, and the interface energy includes what that gained; had the two crystals been their only source, with pure elements left over, the same cells would give 2.08 J/m², or less if those elements reacted in turn", "the valence edge is the highest level on the k-mesh, without spin–orbit coupling, so the gap and the hole barrier may be a little over this method's converged values"]}, "run_times": ["structure search with the learned potential PET-MAD (176 atoms): 865 s on 16 vCPUs (AMD EPYC).", "r²SCAN relaxation (176 atoms): 598 s on 16 vCPUs (Intel Xeon).", "r²SCAN single point (176 atoms): 6,364 s on 16 vCPUs (Intel Xeon)."]}